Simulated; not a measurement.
{"formula": "Li2ZnSe2", "space_group": "P3m1", "property": "electric field gradients and quadrupole couplings", "method": {"name": "r²SCAN+rVV10", "program": "dft", "known_error": "In our tests on 74 crystals, 83 quadrupole couplings of various elements lay typically 10% from the measured ones, and within 25% four times in five, though small ones can be far off."}, "notes": ["The gradients are for atoms at rest. Vzz is the tensor's principal value of largest size. A coupling is the size of eQVzz/h, for the isotope's tabulated quadrupole moment Q (Stone, IAEA, INDC(NDS)-0833, 2021). A site's number counts its element's sites in the structure's order.", "The remaining notes are on the crystal's structure and ground state.", "The gap in r²SCAN+rVV10 is typically 20 to 30% too narrow, by our tests."], "values": {"sites": {"Li1": {"Vzz_1e21_V_per_m2": 0.053, "asymmetry": 0.0, "isotope": "7Li", "quadrupole_coupling_size_MHz": 0.052, "highest_NQR_line_MHz": 0.026}, "Li2": {"Vzz_1e21_V_per_m2": 0.052, "asymmetry": 0.0, "isotope": "7Li", "quadrupole_coupling_size_MHz": 0.05, "highest_NQR_line_MHz": 0.025}, "Zn": {"Vzz_1e21_V_per_m2": -1.49, "asymmetry": 0.0, "Vzz_axis": "along c (towards a neighbouring Se)", "isotope": "67Zn", "quadrupole_coupling_size_MHz": 4.39, "highest_NQR_line_MHz": 1.32}, "Se1": {"Vzz_1e21_V_per_m2": -11.2, "asymmetry": 0.0}, "Se2": {"Vzz_1e21_V_per_m2": 15.6, "asymmetry": 0.0}}}, "structure": {"cell": {"a": 4.051, "c": 6.596}, "sites": [["Li", "1a", 0, 0, 0], ["Li", "1b", "1/3", "2/3", 0.3002], ["Zn", "1c", "2/3", "1/3", 0.7385], ["Se", "1a", 0, 0, 0.6034], ["Se", "1c", "2/3", "1/3", 0.112]], "relaxed_in": "r²SCAN+rVV10", "starting_structure": "a calculated one, made by putting other elements into a structure from the Materials Project or the Crystallography Open Database and relaxing it with the learned potential PET-OMat"}, "ground_state": {"method": "r²SCAN+rVV10", "program": "dft", "energy_above_hull_meV_per_atom": 35, "magnetic_order": "none"}, "run_times": {"this_property": ["r²SCAN+rVV10 single point with electric field gradients (5 atoms, 450 k-points): 15 s on 4 vCPUs (Intel Xeon)."]}}